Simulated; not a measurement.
{"subject": "Diffusion of one Mg adatom on TiN(111), with a full layer of O in the places of the next N", "series": ["Adatoms on TiN(111), with a full layer of O in the places of the next N, in which the adatom changes"], "substrate": "The cell has Ti₄₈N₃₆O₂₄ and one adatom, in 10.35 × 10.35 Å at 120°, and is 24.7 Å high. The slab was cut from the bulk crystal, with 7 atomic layers, of which 4 are Ti. The lowest 3 are held at the bulk's places. A held layer of O covers its back. Its lattice constants are r²SCAN+rVV10's. The full, ordered layer is an idealised ending. The clean slab was relaxed in each semilocal method, also from one random shake, which found nothing lower by over 0.02 eV.", "method": {"r²SCAN+rVV10": "Plane-wave PAW in the DFT code, with a cutoff of 570 eV (the middle of a smooth one), 3 × 3 k-points centred on Γ, Gaussian smearing of 0.15 eV extrapolated to zero, and a dipole correction. Spin is collinear, with a free moment. Each site and saddle is converged to 0.03 eV/Å on DFT's own forces, and each saddle's DFT curvature along its path is negative or nearly zero, unless a doubt says otherwise. Forces had an SCF tolerance of 1e-6 eV an atom, which is looser than the default. Each energy had the default, and the program's search for lower electronic states.", "rev-vdW-DF2": "Converged in the same way in the same cell, with a cutoff of 510 eV. Its points began at r²SCAN+rVV10's, and it had no search of its own for other sites or paths.", "RPBE": "Converged in the same way in the same cell, with a cutoff of 510 eV. Its points began at r²SCAN+rVV10's, and it had no search of its own for other sites or paths.", "search": "The learned potential PET-MAD-S v1.6.0, corrected to this case's 15 r²SCAN+rVV10 points, proposed the structures. From 6 unlike places it found 2 sites and traced 2 paths between sites. Exchange with the surface's atoms isn't covered. Every energy here is DFT's, but which sites a saddle joins, and the stability of each point in other directions, rest on that corrected potential.", "left_out": "The energies have no zero-point or thermal part, and no spin–orbit coupling. The cell is neutral, and the surface has no defects but those named."}, "known_errors": ["Against 87 measured barriers on flat faces, mostly of metals, r²SCAN+rVV10's median error is 26% (0.08 eV), more often too high than too low, which misses our mark of 20%. Between cases that share an adatom or a substrate and differ by over 0.1 eV, it has the right order in 169 of 186 pairs, with a mean error of 47% of the mean difference. The measurements have errors too, and those of different laboratories sometimes differ severalfold. Only 9 of them aren't on metals (Ge(001), Si(001), TiO2(110), graphene), and there the median error is 31% (0.09 eV), or 26% in PBEsol.", "Against 26 measured adsorption energies of metal atoms, nearly all on metals, r²SCAN+rVV10's median error is 26% (0.53 eV; always guessing the measured median gives 15%), and it binds too strongly in 21. That misses our mark of 10%.", "A harder search from other starts, begun on another potential, was made for 19 random cases of this sort (4 slower ones, on the less symmetric faces above all, had not ended, and may do worse). It changed 1 of 18 barriers by over 0.03 eV (+0.12 eV), and 3 more had a value in only one of the searches. Rearranged structures are only met by chance, and it met one over 0.1 eV below the usual search's lowest in 4 of those cases. In one its lowest site was 0.1 eV (3%) lower.", "Thicker or wider slabs of this sort weren't tried with an adatom."], "meanings": "An adsorption energy is from the clean slab and the free atom, and is negative where the atom binds. A barrier for hopping is the highest saddle on the lowest route that was found from the adatom's lowest site to a copy of it, less that site's energy. A structure counts as rearranged, and not as a site, if an atom of the slab has left its place, or if the adatom lies over 2 Å below where it would touch the slab from above (by covalent radii).", "energies_eV": {"barrier for hopping, in the easiest direction": {"r²SCAN+rVV10": 0.684, "rev-vdW-DF2": 0.611, "RPBE": 0.592}, "adsorption energy": {"r²SCAN+rVV10": -2.765, "rev-vdW-DF2": -2.517, "RPBE": -2.04}}, "agreement_between_methods": ["The barrier for hopping spans 0.092 eV among these 3 methods, or 15% of their mean size.", "The adsorption energy spans 0.725 eV among these 3 methods, or 30% of their mean size.", "They agree on the sign of each energy that more than one of them gives."], "rates_per_second": {"about": "At 25, 100, 250 and 400 °C, for crossing one copy of that saddle from the site that its barrier counts from, by transition-state theory with no tunnelling or recrossing. Every method takes r²SCAN+rVV10's prefactors, which treat the adatom alone, on a held slab, as a quantum harmonic oscillator. The prefactors haven't been checked against measurements, and an error of 0.1 eV in a barrier changes a rate 49-fold at 25 °C and 5.6-fold at 400 °C.", "hopping, in the easiest direction": {"prefactor": "1.7e13, 1.6e13, 1.5e13, 1.5e13 (from vibrations of 10.0, 10.0 and 11.3 THz at the site, and 8.6 and 9.2 THz across the saddle)", "r²SCAN+rVV10": "4.7e1, 9.3e3, 3.9e6, 1.1e8", "rev-vdW-DF2": "8.0e2, 9.0e4, 2.0e7, 3.9e8", "RPBE": "1.7e3, 1.6e5, 3.0e7, 5.5e8", "fastest_over_slowest": "36, 17, 7.7, 4.9"}}, "routes_in_r²SCAN+rVV10": {"barrier for hopping, in the easiest direction": "Routes of this height span the whole plane. On the corrected potential one of them has 2 moves, of 1.7 and 1.7 Å, and advances by (-2.6, -1.5) Å."}, "sites_and_saddles_in_r²SCAN+rVV10": {"lowest site": {"nearest_neighbours_A": "3 O at 1.94, 3 Ti at 2.86", "height_over_the_clean_slab's_outermost_atom_A": 1.18, "most_displaced_atom_of_the_slab": "O, by 0.16 Å", "adatom's_Bader_charge_e": 1.74, "adatom's_Hirshfeld_moment_muB": 0.0, "change_in_the_work_function_eV": -1.95, "atoms_around_the_adatom_A": "Mg 0.00 0.00 0.00; O 0.82 -1.42 -1.04; O -1.64 0.00 -1.04; O 0.82 1.42 -1.04; Ti -0.89 -1.54 -2.24; Ti 1.78 0.00 -2.24; Ti -0.89 1.54 -2.24; N 0.00 0.00 -3.38; O -1.72 -2.98 -1.16; O 3.45 0.00 -1.16; O -1.72 2.98 -1.16; Ti -3.42 0.00 -2.10; Ti 1.71 2.96 -2.10; Ti 1.71 -2.96 -2.10"}, "saddle of the hop": {"energy_over_the_lowest_site_eV": 0.684, "nearest_neighbours_A": "2 O at 1.97, 1 Ti at 2.73", "height_over_the_clean_slab's_outermost_atom_A": 1.47, "most_displaced_atom_of_the_slab": "Ti, by 0.23 Å", "adatom's_Bader_charge_e": 1.36, "adatom's_Hirshfeld_moment_muB": 0.44, "cell's_moment_muB": 0.53, "change_in_the_work_function_eV": -1.29, "adatom's_rough_share_of_the_motion_along_the_path": 0.93, "atoms_around_the_adatom_A": "Mg 0.00 0.00 0.00; O -0.14 -1.41 -1.36; O -0.14 1.41 -1.36; Ti 0.74 0.00 -2.63; O 2.36 0.00 -1.42; O -2.69 0.00 -1.42; Ti -1.89 1.51 -2.44; Ti -1.89 -1.51 -2.44; N -1.03 0.00 -3.67; Ti 0.69 -2.98 -2.40; Ti 0.69 2.98 -2.40; O 2.42 2.97 -1.45; O 2.42 -2.97 -1.45"}, "other site 1": {"energy_over_the_lowest_site_eV": 0.385, "nearest_neighbours_A": "3 O at 1.97, 1 Ti at 2.50", "height_over_the_clean_slab's_outermost_atom_A": 1.26, "most_displaced_atom_of_the_slab": "Ti, by 0.31 Å", "adatom's_Bader_charge_e": 1.73, "adatom's_Hirshfeld_moment_muB": 0.0, "change_in_the_work_function_eV": -2.07, "atoms_around_the_adatom_A": "Mg 0.00 0.00 0.00; O -0.81 -1.39 -1.14; O 1.61 0.00 -1.14; O -0.81 1.40 -1.14; Ti 0.00 0.00 -2.50; O 1.71 -2.96 -1.22; O 1.71 2.96 -1.22; O -3.42 0.00 -1.22; Ti 2.60 -1.48 -2.19; Ti -0.02 -3.00 -2.19; Ti 2.60 1.48 -2.19; Ti -2.59 1.51 -2.19; Ti -2.59 -1.51 -2.19; Ti -0.02 3.00 -2.19; N 0.88 -1.52 -3.47; N -1.76 0.00 -3.47; N 0.88 1.52 -3.47"}}, "clean_surface": {"work_function_eV": {"r²SCAN+rVV10": 5.64, "rev-vdW-DF2": 5.91, "RPBE": 5.61}, "top_layer's_d_band_centre_from_the_Fermi_level_eV": {"r²SCAN+rVV10": {"Ti": 0.68}}}, "free_atom": {"moment_muB": {"r²SCAN+rVV10": 0.0, "rev-vdW-DF2": 0.0, "RPBE": 0.0}}, "run_times": ["r²SCAN+rVV10 relaxation of a clean slab (108 atoms): 578 s on 16 vCPUs (AMD EPYC).", "search for sites and paths on the learned potential PET-MAD-S v1.6.0 (109 atoms): 108 s on 8 vCPUs (Intel Xeon).", "r²SCAN+rVV10 single points that steer the search in the DFT code, 2 runs (109 atoms): 135 to 497 s each on 16 vCPUs (AMD EPYC 9755, Intel Xeon).", "search for sites and paths on the learned potential PET-MAD-S v1.6.0, corrected to the DFT points so far, 3 runs (109 atoms): 102 to 220 s each on 8 vCPUs (AMD EPYC, Intel Xeon).", "r²SCAN+rVV10 points that settle a minimum, and its search for lower states, in the DFT code, 2 runs (109 atoms): 625 to 1,364 s each on 16 vCPUs (AMD EPYC, Intel Xeon).", "r²SCAN+rVV10 points that settle a saddle, and its search for lower states, in the DFT code (109 atoms): 2,343 s on 16 vCPUs (AMD EPYC).", "r²SCAN+rVV10 single point of a clean slab, with the search for lower states, in the DFT code (108 atoms): 621 s on 16 vCPUs (AMD EPYC).", "r²SCAN+rVV10 states of a free atom in the DFT code (1 atoms): 65 s on 8 vCPUs (AMD EPYC).", "r²SCAN+rVV10 single points for the adatom's vibrations in the DFT code, 2 runs (109 atoms): 629 to 1,493 s each on 16 vCPUs (AMD EPYC 9755, Intel Xeon Platinum 8488C).", "rev-vdW-DF2 relaxation of a clean slab, 2 runs (108 atoms): 31 to 286 s each on 16 vCPUs (AMD EPYC).", "rev-vdW-DF2 single point of a clean slab, with the search for lower states, in the DFT code (108 atoms): 261 s on 16 vCPUs (AMD EPYC).", "rev-vdW-DF2 states of a free atom in the DFT code (1 atoms): 17 s on 8 vCPUs (AMD EPYC).", "rev-vdW-DF2 points that settle a minimum, and its search for lower states, in the DFT code (109 atoms): 414 s on 16 vCPUs (AMD EPYC).", "rev-vdW-DF2 points that settle a saddle, and its search for lower states, in the DFT code (109 atoms): 809 s on 16 vCPUs (AMD EPYC).", "RPBE relaxation of a clean slab, 2 runs (108 atoms): 24 to 261 s each on 16 vCPUs (AMD EPYC).", "RPBE single point of a clean slab, with the search for lower states, in the DFT code (108 atoms): 226 s on 16 vCPUs (AMD EPYC).", "RPBE states of a free atom in the DFT code (1 atoms): 10 s on 8 vCPUs (AMD EPYC).", "RPBE points that settle a minimum, and its search for lower states, in the DFT code (109 atoms): 437 s on 16 vCPUs (AMD EPYC).", "RPBE points that settle a saddle, and its search for lower states, in the DFT code (109 atoms): 610 s on 16 vCPUs (AMD EPYC)."]}